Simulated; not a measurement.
{"formula": "CoNiZn2", "space_group": "I4/mmm", "property": "relaxed structure and formation energy", "method": {"name": "r²SCAN", "program": "dft", "known_error": "On magnetic metals in our tests, it missed measured formation enthalpies by 0.08 eV per atom and volumes by 2% on average. Its competing phases and elements may have used any of our builds. Put on one zero, their energies agreed within 0.13 meV per atom in nine of ten, but about one magnetic run in fifty ended in another state."}, "notes": ["A learned potential took the relaxation's first steps, and DFT finished it. No distortion of lower symmetry was looked for, except any that an order of spins or orbitals brings, so the crystal may be unstable against one.", "The hull is built from a list of measured and predicted phases of these elements, in the same method. Most of those were relaxed by a learned potential and then loosely by DFT, which in a few left the potential's cell as it was.", "In our tests the cohesive energies of 22 transition metals missed by 0.4 eV per atom on average, and a compound carries its elements' errors in proportion.", "The states at the Fermi level are averaged over about 0.1 eV.", "The formation energy is relative to ferromagnetic fcc Co (lower in r²SCAN than its usual form), ferromagnetic fcc Ni and hcp Zn.", "r²SCAN puts the magnetic metals Cr, Fe and Co too low in energy beside many of their compounds, so one that has been made can seem unstable, most of all where that element is among its competing phases. In our tests, the formation energies of CoSb, Co₂P, Zr₂Co, HfCo₂, FeGe, FeSi and Cr₃Si lay about 0.1 to 0.2 eV per atom above measured ones, but those of Pt's alloys with Cr or Fe (CrPt₃, FePt, FePt₃ and Fe₃Pt) lay about as far below.", "r²SCAN can give a metal moments that are too large, or that the real one lacks, and can choose the wrong order."], "caution": "Some of these results are doubtful; see the notes after them.", "structure": {"cell": {"a": 3.786, "c": 6.649}, "sites": [["Co", "2a", 0, 0, 0], ["Ni", "2b", 0, 0, 0.5], ["Zn", "4d", 0, 0.5, 0.25]], "relaxed_in": "r²SCAN", "before_relaxation": {"source": "a calculated one from the Open Quantum Materials Database", "space_group": "Fm-3m", "cell": {"a": 5.738}, "sites": [["Co", "4a", 0, 0, 0], ["Ni", "4b", 0.5, 0.5, 0.5], ["Zn", "8c", 0.25, 0.25, 0.25]]}}, "values": {"formation_energy_eV_per_atom": -0.106, "energy_above_hull_meV_per_atom": 60, "cohesive_energy_eV_per_atom": 3.19, "band_gap_eV": 0.0, "states_at_fermi_level_per_eV_per_atom": 0.39, "unenhanced_sommerfeld_coefficient_mJ_per_K2_per_mol_of_atoms": 0.91, "density_g_per_cm3": 8.65, "volume_Å3_per_atom": 11.92, "magnetic_order": "antiferromagnetic", "kind_of_order_is_decided_in_this_method": true, "net_moment_μB_per_formula_unit": 0.0, "dimensions_of_bonding": 3, "is_polar": false, "nearest_neighbours_Å": {"Co–Zn": 2.52, "Ni–Zn": 2.52}, "neighbours": {"Co": "8 Zn at 2.52 Å and 4 Ni at 2.68 Å [cuboctahedron]", "Ni": "8 Zn at 2.52 Å and 4 Co at 2.68 Å [cuboctahedron]", "Zn": "4 Co at 2.52 Å, 4 Ni at 2.52 Å and 4 Zn at 2.68 Å [cuboctahedron]"}, "shortest_distances_of_other_pairs_Å": {"Co–Co": 3.79, "Ni–Ni": 3.79}, "lowest_mixture_of_other_formulas": [{"formula": "Ni16Zn53", "space_group": "Cmce", "share_of_atoms": 0.466, "formation_energy_eV_per_atom": -0.201, "structure_is_from": "the Materials Project"}, {"formula": "NiZn", "space_group": "P4/mmm", "share_of_atoms": 0.284, "formation_energy_eV_per_atom": -0.254, "structure_is_from": "the Materials Project"}, {"formula": "Co", "share_of_atoms": 0.25}], "energy_above_that_mixture_meV_per_atom": 60}, "notes_on_the_results": {"notes": ["The crystal's relaxation began in space group Fm-3m with 4 atoms in the primitive cell, and didn't keep that symmetry.", "Another structure of this formula, one built by analogy with a form of NiRhZn₂, in space group Fm-3m, lies 10 meV per atom above the crystal.", "The pattern of the opposed spins is in doubt, since the order that was lowest in rougher runs seems to lack a change of structure by which the ground state gained."]}, "run_times": {"relaxation_and_ground_state": ["The learned potential PET-OMat, first guess at the structure, which DFT may not use (4 atoms): 8 s on 4 vCPUs (Intel Xeon).", "r²SCAN single point, 10 runs: from 4 s (4 atoms, 1,024 k-points, light settings) to 47 s (16 atoms, 256 k-points, spin-polarised, light settings) on 4 vCPUs, summing to 3.0 min.", "r²SCAN relaxation (4 atoms, 9×9×9 k-mesh, spin-polarised, 5 steps): 5 s on 4 vCPUs (AMD EPYC).", "r²SCAN relaxation, 5 runs (spin-polarised): from 9 s (8 atoms, 384 k-points, 6 steps) to 20 s (8 atoms, 968 k-points, 6 steps) on 16 vCPUs (AMD EPYC), summing to 64 s.", "r²SCAN single point with band energies (8 atoms, 968 k-points, bands at 209 k-points, spin-polarised): 24 s on 16 vCPUs (Intel Xeon).", "Together these used 36 vCPU-minutes."]}}